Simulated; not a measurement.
{"material": "amorphous Sn₀.₆Al₀.₄O₁.₈ on 4H-SiC", "family": "amorphous insulators on GaN and silicon carbide", "design": {"channel": "4H-SiC", "host": "Sn", "guest": "Al", "share": 0.4, "nitrogen": 0}, "what": "band alignment of amorphous Sn₀.₆Al₀.₄O₁.₈ on 4H-SiC(0001)", "method": "The line-up is the mean of 10 stacks in r²SCAN, and the insulator's edges are the median of 6 vibrating cells in dielectric-dependent PBE0. All were quenched with the learned potential PET-MAD. The channel's edges are HSE06's, with spin–orbit coupling. The code is our DFT code, but for the channel's lattice and spin–orbit shift and the permittivity, which are VASP's. The interfaces are abrupt, with no interlayer. A stack has a gap if r²SCAN gives it over 0.3 eV at its one k-point. The others are averaged in, and the barriers are unsound if they are the majority. The optical permittivity is from r²SCAN in VASP.", "check_against_measurements": {"summary": "Barriers for holes were compared with 18 photoemission values from three groups, mostly of simple oxides on GaN. A change of insulator within one group's values was 0.63 eV off, against 1.03 eV for predicting no change, but among the metal oxides alone it was hardly better than predicting no change. Barriers for electrons failed the same check (1.6 eV off, no better than no change), and oxynitrides, the interface's own dipole and the other properties are unchecked.", "properties": {"barrier for holes": {"bar": "missed, with an error in a change of 0.63 eV, where 0.5 was allowed and predicting no change gives 1.03", "least_change_taken_as_resolved": "0.65 eV"}}, "failed": {"barrier for electrons": "an error in a change of 1.63 eV, against a bar of 0.50 and 1.60 for predicting no change"}}, "known_limit": "Against 12 measured cases on GaN and SiC, ten of this method's conduction edges were within about 0.8 eV, as often high as low. MgO's was about 3 eV too low, and that of an oxide of Al and Ti 1.5 eV too high. So a change in the barrier for electrons between insulators was no better than predicting none.", "caveats": ["By our own rule, a cell is partly crystallised if its cations' strongest Bragg peak is over half a perfect crystal's. Glassy ones have 0.15 to 0.4 of it, and some lie between.", "The hybrid's gaps of these glasses can miss those of real films by about 2 eV either way. Silica's is 9.9 eV against a measured 8.9 (Afanas'ev and Stesmans, 2000), and MgO's barriers on GaN are 2.3 eV for holes and 0.1 for electrons, against a measured 1.2 and 2.8 (Supardan and colleagues, 2019)."], "percent_of_stacks_with_a_gap": 80.0, "channel_gap_ev": 3.137, "values": {"electron_barrier_ev": -1.695, "hole_barrier_ev": 2.519, "insulator_gap_ev": 3.961, "density_g_cm3": 5.011, "optical_permittivity": 3.485}, "standard_errors_of_sampling": {"electron_barrier_ev": 0.11, "hole_barrier_ev": 0.119, "insulator_gap_ev": 0.102, "density_g_cm3": 0.114, "optical_permittivity": 0.072}, "partly_crystallised_but_counted_with_the_rest": {"stacks": "0 of 10", "cells_of_the_glass": "0 of 6"}, "definitions": "The barrier for holes is the channel's valence edge less the insulator's, and that for electrons is the insulator's conduction edge less the channel's. By our own rule, the glass's valence edge passes over one filled level for every 20 anions, which in oxides usually puts it 0.2 to 0.7 eV under the highest, and with nitrogen can put it further. Its conduction edge passes over up to as many empty levels that are spread over fewer than ten atoms.", "run_times": ["r²SCAN and HSE06 on the channel's crystal in our DFT code (8 atoms): 8 s on 16 vCPUs (Intel Xeon).", "melt, quench and vibrations of the glass with PET-MAD, 6 runs (112 atoms): 1,920 to 2,768 s each on 4 vCPUs (AMD EPYC).", "r²SCAN relaxation of the glass in our DFT code, 6 runs (112 atoms): 139 to 294 s each on 16 vCPUs (AMD EPYC, Intel Xeon).", "levels of the glass in our DFT code, once with HSE06 and twice with dielectric-dependent PBE0, 6 runs (112 atoms): 239 to 422 s each on 16 vCPUs (AMD EPYC, Intel Xeon).", "melt and quench of the insulator on the channel with PET-MAD, 10 runs (292 atoms): 765 to 1,965 s each on 16 vCPUs (AMD EPYC, Intel Xeon).", "r²SCAN relaxation of the stack in our DFT code, 10 runs (388 atoms): 215 to 1,196 s each on 16 vCPUs (AMD EPYC, Intel Xeon)."]}